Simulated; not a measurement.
{"formula": "LiV5Cl12", "space_group": "C2/m", "property": "magnetic ground state among collinear orders", "method": {"name": "r²SCAN+U+rVV10 (U = 1 eV on V)", "program": "dft", "known_error": "On oxides and halides with a U in our tests, it told rightly whether a magnet has a net moment or is an antiferromagnet in 158 of 184, missed measured ordered moments by 0.3 μB on average, and gave an order to 10 of 11 that really have none. Its competing phases and elements may have used any of our builds. Put on one zero, their energies agreed within 0.13 meV per atom in nine of ten, but about one magnetic run in fifty ended in another state."}, "notes": ["The moments are spins alone, and a site's is that within a sphere whose radius is about 0.4 of its atom's shortest bond.", "A label such as V1 counts that element's sites, in the structure's order.", "The polarisation is averaged over about 0.1 eV."], "caution": "Some of these results are doubtful; see the notes after them.", "structure": {"cell": {"a": 6.171, "b": 10.734, "c": 11.778, "beta": 79.97}, "sites": [["Li", "2a", 0, 0, 0], ["V", "2d", 0, 0.5, 0.5], ["V", "4g", 0, 0.3342, 0], ["V", "4h", 0, 0.1666, 0.5], ["Cl", "4i", 0.2046, 0, 0.3799], ["Cl", "4i", 0.3852, 0, 0.8831], ["Cl", "8j", 0.2069, 0.3328, 0.3799], ["Cl", "8j", 0.1326, 0.1714, 0.117]], "relaxed_in": "r²SCAN+U+rVV10 (U = 1 eV on V)", "starting_structure": "a guess, made by putting other elements into another crystal's structure, and relaxing or resizing it with learned potentials"}, "values": {"magnetic_order": "ferrimagnetic", "kind_of_order_is_decided_in_this_method": false, "net_moment_μB_per_formula_unit": 8.0, "magnetisation_T": 0.24, "site_moments_μB": {"V1": -2.46, "V2": 2.17, "V3": 2.46}, "spin_polarisation_at_fermi_level_percent": 100, "whole_band_gap_of_the_insulating_spin_eV": 3.2, "list_of_orders": [{"order": "the ground state's order (spins opposed in none of the V2–V2 pairs at 3.58 Å, none of the V3–V3 pairs at 3.60 Å, all of the V1–V3 pairs at 3.60 Å and all of the V1–V2 pairs at 6.12 Å)", "energy_meV_per_magnetic_atom": -18.1}, {"order": "spins opposed in none of the V2–V2 pairs at 3.58 Å, all of the V3–V3 pairs at 3.60 Å, half of the V1–V3 pairs at 3.60 Å and none of the V1–V2 pairs at 6.12 Å", "energy_meV_per_magnetic_atom": -18.1}, {"order": "spins opposed in none of the V2–V2 pairs at 3.58 Å, none of the V3–V3 pairs at 3.60 Å, all of the V1–V3 pairs at 3.60 Å and half of the V1–V2 pairs at 6.12 Å", "energy_meV_per_magnetic_atom": -17.9}, {"order": "spins opposed in all of the V2–V2 pairs at 3.58 Å, 2/3 of the V3–V3 pairs at 3.60 Å, 2/3 of the V1–V3 pairs at 3.60 Å and half of the V1–V2 pairs at 6.12 Å", "energy_meV_per_magnetic_atom": -14.4}, {"order": "parallel spins", "energy_meV_per_magnetic_atom": 0}]}, "ground_state": {"method": "r²SCAN+U+rVV10", "program": "dft", "energy_above_hull_meV_per_atom": 1}, "notes_on_the_results": {"notes": ["By their coarse meshes of k-points, the list's energies can be several meV off.", "The magnetic order is undecided, since the lowest states are too close to rank with confidence. One of them has a net moment of 2.1 μB per formula unit, and the values are for another. Spins are opposed in all of the V1–V3 pairs at 3.57 Å and in none of the V3–V3 pairs at 3.57 Å.", "This is the lowest state found from 35 collinear starts. The list's distances and energies, per V, are from rougher runs with fewer k-points, on the structure relaxed from parallel spins. With the two compared states relaxed and with the full k-points, this state lies 21 meV per V below parallel spins. The list leaves out further states, from −17.6 up.", "By our own fit to the orders' energies, the couplings compete. So a non-collinear order, which this search leaves out, may be lower.", "The electrons with a U may settle in several states, and this is the lowest that a search found in this cell.", "The ground state's Fermi level lies about 0.1 eV below a gap of about 2.5 eV, with 1 hole between them for every 18 atoms. It is a half-metal, with its gap in the minority spin.", "The crystal comes out as a metal with its U, which suits insulators: a U favours moments, and an order of charges or orbitals that would open a gap can be missed."]}}